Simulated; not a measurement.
{"title": "On amorphous SiO₂ with 4.1 F per nm², one Si atom takes 1 CH₃ in exchange for the surface's halide", "sort": "ligand exchange", "process": "A model of a step in thermal atomic layer etching. Materials and reagents are varied systematically, so this pair needn't be a known or workable etch.", "surface": "amorphous SiO₂ with 4.1 F per nm². The reacting atom is one of the top Si atoms, chosen for its bonds to F. It starts with 3 O and 1 F as neighbours, of which 1 F is terminal.", "notation": "Each energy is that of its equation's right side less the left, so it's negative where energy is released. What isn't in square brackets is a gas.", "series": [{"series": "On fluorides and fluorinated surfaces, a metal atom takes 1 CH₃ in exchange for the surface's halide", "what_changes": "the surface", "here": "amorphous SiO₂ with 4.1 F per nm²"}, {"series": "On amorphous SiO₂ with 4.1 F per nm², one Si atom takes 1 of an anionic ligand in exchange for the surface's halide", "what_changes": "the ligand", "here": "CH₃"}], "method": {"slab": "The slab was cut from a glass that the learned potential PET-MAD-S 1.6 quenched from the melt, and that r²SCAN+rVV10 relaxed to zero stress. Its lower part is held, and the cut bonds there are capped with H or OH. That potential chose which silanols to condense, and annealed the top, and r²SCAN+rVV10 then chose among several forms. F took the place of every silanol's OH, and one Si bears two. A search with that potential then led to a lower form of its top, which DFT confirmed and relaxed. For this record DFT relaxed all but the 43 held atoms of the slab's 95 (Si₂₉H₆O₅₄F₆), in a periodic cell of 12.05 by 12.04 Å at 91° (1.45 nm²) that is 30 Å high.", "dft": "Plane-wave PAW DFT in our DFT code, with a cutoff of 570 eV (around which the plane waves fade out), the Γ point alone, Gaussian smearing of 0.02 eV and a dipole correction. Each gas is one molecule in a box, at the same cutoff. Structures were converged on r²SCAN+rVV10's own forces, to 0.03 eV/Å unless a doubt says otherwise, by our optimiser, in which a learned potential only chooses the next point. Each energy is then a single point with a search for lower electronic states, magnetic ones included. The values in HSE06-D3(BJ), rev-vdW-DF2, RPBE and ωB97M-V are such single points on r²SCAN+rVV10's structures, and not those methods' own minima or saddles. RPBE has no dispersion term, so can put a state that dispersion binds, as it does a large adsorbed molecule, far too high.", "search": "Each changed surface was searched with the potential PET-MAD-S 1.6, learned from r²SCAN without spin, with D3(BJ) added, in 144 relaxations from random starts, short hot dynamics, ligands placed anew and hops of anions. Only forms in which every ligand is whole and bonded to the reacting atom, and no other metal atom has moved by over 1.6 Å, were counted. Molecules' shapes and spins were searched with the learned potential OrbMol-v2. DFT relaxed the lowest one or few of each, and its own lowest is given. A lower form may exist."}, "known_errors": ["This sort missed our check against the temperatures at which chlorosilanes and TiCl₄ begin to etch fluoride powders, which tests only an order. Over 17 cases, the energy of an atom's whole removal from one flat face in r²SCAN+rVV10 put 28 of 38 like pairs (74%) in the measured order, where the mark was 75% and chance gives 50%. Those cases rest on seven slabs, and no other ligand or sort of surface was tested.", "A search with twice the effort and another seed led DFT to a form of one of the changed surfaces over 0.1 eV lower in 11 of 46 repeated cases (by up to 1.33 eV). Those repeats were made without any deeper search. On halides, slabs with 1.5 to 2.1 times the atoms changed 12 cases' energies by 0.076 eV on average (2.1% of their mean size), and by at most 0.22. VASP, on the same structures and where it found the same total moments, changed 26 cases' energies by 0.035 eV on average (1.3% of their mean size), and by at most 0.18. A finer k-mesh changed 24 cases' energies by 0.007 eV on average (0.2% of their mean size), and by at most 0.08.", "With two or more ligands on the atom, one search alone can miss a far lower form. ", "Molecules and crystals passed our check of the changes between like cases, against measured or tabulated enthalpies, which include the vibrations that these energies lack. r²SCAN+rVV10's mean errors, with their shares of the enthalpies' mean size, were 0.17 eV (5%) for 19 sublimations of halides, 0.10 eV (9%) for 13 gaseous dimers and adducts, 0.31 eV (33%) for 9 gas reactions that each exchange two to four F for Cl (half of it from InF₃ alone) and 0.33 eV (35%) for 4 reactions that form gaseous acetylacetonates. In the first two groups its values mostly lie above the enthalpies. On r²SCAN+rVV10's structures the four shares were 4, 8, 50 and 52% in HSE06-D3(BJ); 11, 10, 39 and 46% in rev-vdW-DF2; 43, 42, 41 and 53% in RPBE; 4, 5, 35 and 24% in ωB97M-V.", "Energies are electronic ones, extrapolated to no smearing, with no zero-point, thermal or entropy terms and no spin–orbit coupling. They hold for this slab and coverage, and the slab's size wasn't varied for this case.", "These are differences between minima. No barrier was calculated, nor any decomposition of the ligands, and each gas is the one written molecule, though some would condense or form larger ones."], "values": [{"quantity": "energy to take up the last ligand from its acid", "definition": "[the starting surface] + CH₄ → [the surface with 1 CH₃ on its Si atom and 1 F fewer] + HF", "eV": {"r²SCAN+rVV10": 1.48, "HSE06-D3(BJ)": 1.32, "rev-vdW-DF2": 1.34, "RPBE": 1.35, "ωB97M-V": 1.4}, "agreement": "The 4 methods with dispersion agree on the sign, and span 0.16 eV, or 11% of r²SCAN+rVV10's value. RPBE, without dispersion, has the same sign as r²SCAN+rVV10."}, {"quantity": "energy to take up the last ligand from another reagent", "definition": "[the starting surface] + Al(CH₃)₃ → [the surface with 1 CH₃ on its Si atom and 1 F fewer] + AlF(CH₃)₂", "eV": {"r²SCAN+rVV10": -0.69, "HSE06-D3(BJ)": -0.72, "rev-vdW-DF2": -0.77, "RPBE": -0.71, "ωB97M-V": -0.72}, "agreement": "The 4 methods with dispersion agree on the sign, and span 0.08 eV, or 12% of r²SCAN+rVV10's value. RPBE, without dispersion, has the same sign as r²SCAN+rVV10."}], "states": {"about": "All of these are r²SCAN+rVV10's, unless a key names another method. An atom's number is its place in the cell, and a bonded neighbour is any atom within about 1.3 times the sum of the covalent radii. A slab's gap and edges are those of the whole thin slab at its k-points, surface states and underside included, so they aren't the material's own. The dipole is the whole cell's, and is positive where its positive end is on top. Numbers differ from state to state. Positions are those of the reacting atom, its ligands and their bonded neighbours, or of the atoms around a vacancy, with the vacuum along +z.", "each": [{"state": "the starting surface", "formula": "Si₂₉H₆O₅₄F₆", "bonded_neighbours_Å": {"Si75": "F90 1.56, O89 1.61, O80 1.61, O73 1.61"}, "bonds_that_tie_it_to_the_surface_Å": {"Si75": [1.61, 1.61, 1.61]}, "bader_charges_e": {"Si75": 3.37}, "gap_eV": {"r²SCAN+rVV10": 6.57, "HSE06-D3(BJ)": 7.71}, "band_edges_from_the_vacuum_eV": {"r²SCAN+rVV10": {"highest_filled": -9.01, "lowest_empty": -2.44}, "HSE06-D3(BJ)": {"highest_filled": -9.99, "lowest_empty": -2.28}}, "dipole_e_Å": -1.03, "positions_Å": "O73 2.73 8.65 15.10; Si75 1.74 7.45 15.52; O80 0.31 8.04 15.96; O89 1.54 6.39 14.32; F90 2.35 6.68 16.74"}, {"state": "the surface with 1 CH₃ on its Si atom and 1 F fewer", "formula": "Si₂₉CH₉O₅₄F₅", "bonded_neighbours_Å": {"Si75": "O89 1.63, O80 1.63, O73 1.64, C95 1.83"}, "bonds_that_tie_it_to_the_surface_Å": {"Si75": [1.63, 1.63, 1.64]}, "ligands'_bonds_to_metal_atoms_Å": ["CH₃: C95–Si75 1.83"], "rise_from_its_starting_place_Å": 0.05, "bader_charges_e": {"Si75": 3.26, "C95": -0.8, "sum over the ligands": -0.7}, "gap_eV": {"r²SCAN+rVV10": 6.57, "HSE06-D3(BJ)": 7.69}, "band_edges_from_the_vacuum_eV": {"r²SCAN+rVV10": {"highest_filled": -8.58, "lowest_empty": -2.02}, "HSE06-D3(BJ)": {"highest_filled": -9.54, "lowest_empty": -1.85}}, "dipole_e_Å": -0.69, "positions_Å": "O73 2.69 8.66 15.07; Si75 1.76 7.41 15.57; O80 0.30 8.02 15.97; O89 1.53 6.39 14.33; C95 2.51 6.54 16.99; H96 2.71 7.23 17.81; H97 1.84 5.76 17.36; H98 3.45 6.07 16.70"}, {"state": "CH₄", "formula": "CH₄", "bonded_neighbours_Å": {"H1": "C2 1.09"}, "bader_charges_e": {"H1": -0.01, "C2": 0.02}}, {"state": "HF", "formula": "HF", "bonded_neighbours_Å": {"H1": "F2 0.92"}, "bader_charges_e": {"H1": 0.72, "F2": -0.72}}, {"state": "Al(CH₃)₃", "formula": "AlC₃H₉", "bonded_neighbours_Å": {"Al1": "C2 1.95, C10 1.95, C6 1.95"}, "bader_charges_e": {"Al1": 2.35, "C10": -0.75}}, {"state": "AlF(CH₃)₂", "formula": "AlC₂H₆F", "bonded_neighbours_Å": {"Al1": "F2 1.66, C3 1.94, C7 1.94"}, "bader_charges_e": {"Al1": 2.41, "F2": -0.89, "C7": -0.77}}]}, "notes_on_the_results": {"doubts": ["This is one patch of 1.5 nm² of one glass, whose sites differ from each other and from other patches'. It has strained small rings, and hollows about 5 Å deep. Its highest filled level lies at its back."]}, "run_times": ["r²SCAN+rVV10 relaxation in our DFT code, with the learned potential PET-MAD choosing the steps, 2 runs (95 to 98 atoms): 57 to 63 s each on 16 vCPUs (AMD EPYC).", "r²SCAN+rVV10 single point in our DFT code, with a search for lower electronic states, 2 runs (95 to 98 atoms): 70 to 96 s each on 16 vCPUs (AMD EPYC).", "search for low forms with the learned potential PET-MAD and D3(BJ) (95 atoms): 1,402 s on 32 vCPUs (Intel Xeon).", "rev-vdW-DF2 single point in our DFT code, with a search for lower electronic states, 2 runs (95 to 98 atoms): 52 to 59 s each on 16 vCPUs (AMD EPYC).", "RPBE single point in our DFT code, with a search for lower electronic states, 2 runs (95 to 98 atoms): 30 to 36 s each on 16 vCPUs (AMD EPYC).", "HSE06-D3(BJ) single point in our DFT code, with a search for lower electronic states, 2 runs (95 to 98 atoms): 12 to 13 s each on one H200.", "ωB97M-V single point in our DFT code, with a search for lower electronic states, 2 runs (95 to 98 atoms): 22 to 24 s each on one H200.", "search for low forms with the learned potential PET-MAD and D3(BJ) (98 atoms): 1,022 s on 16 vCPUs (AMD EPYC).", "search for a molecule's low forms with the learned potential OrbMol-v2, 4 runs (2 to 13 atoms): 12 to 18 s each on 8 vCPUs (AMD EPYC).", "r²SCAN+rVV10 relaxation of a molecule in our DFT code, with the learned potential OrbMol-v2 choosing the steps, 4 runs (2 to 13 atoms): 12 to 28 s each on 16 vCPUs (AMD EPYC).", "r²SCAN+rVV10 single point of a molecule in our DFT code, with a search for lower electronic states, 4 runs (2 to 13 atoms): 32 to 50 s each on 8 vCPUs (AMD EPYC).", "rev-vdW-DF2 single point of a molecule in our DFT code, with a search for lower electronic states, 4 runs (2 to 13 atoms): 18 to 33 s each on 8 vCPUs (AMD EPYC).", "RPBE single point of a molecule in our DFT code, with a search for lower electronic states, 4 runs (2 to 13 atoms): 9 to 19 s each on 8 vCPUs (AMD EPYC).", "HSE06-D3(BJ) single point of a molecule in our DFT code, with a search for lower electronic states, 4 runs (2 to 13 atoms): 19 to 41 s each on 8 vCPUs (AMD EPYC).", "ωB97M-V single point of a molecule in our DFT code, with a search for lower electronic states, 2 runs (2 to 5 atoms): 66 to 72 s each on 8 vCPUs (AMD EPYC).", "a run of our DFT code that needed more memory, 2 runs (10 to 13 atoms): 31 to 49 s each on 8 vCPUs (AMD EPYC).", "ωB97M-V single point of a molecule in our DFT code, with a search for lower electronic states, 2 runs (10 to 13 atoms): 19 s each on one H200."]}